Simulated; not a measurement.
{"formula": "CsVO2(SeO3)", "space_group": "P2_1", "property": "Bader charges", "method": {"name": "r²SCAN, with Bader's analysis of the density", "program": "our DFT code", "known_error": "In our tests on over 100 crystals, our DFT code's and VASP's mean charges of an element differed by 0.01 e in the median, and by about 0.3 e at most, in perchlorates, where our DFT code's match a calculation with all the electrons."}, "notes": ["Sites are numbered by element in the order of the structure's list, and are given only where an element's atoms differ by 0.05 e or more.", "A Bader charge is not an oxidation state: in a salt it's usually smaller, and in an alloy it also counts how the atoms share the space.", "Our own script averages the atoms' charges, and gives any maximum of the density on a bond between two like atoms of a non-metal or metalloid to those atoms.", "The remaining notes are on the crystal's structure and ground state.", "In a chromate or an alkali metal's vanadate, the gap in r²SCAN can be too wide, as four were by 15 to 23% in our tests."], "structure": {"cell": {"a": 7.916, "b": 7.909, "c": 9.495, "beta": 92.67}, "sites": [["Cs", "2a", 0.0924, 0, 0.1338], ["Cs", "2a", 0.3779, 0.2345, 0.6089], ["V", "2a", 0.0802, 0.5425, 0.2691], ["V", "2a", 0.4291, 0.6758, 0.7643], ["Se", "2a", 0.1191, 0.7435, 0.5533], ["Se", "2a", 0.3823, 0.4643, 0.0715], ["O", "2a", 0.0043, 0.1035, 0.5428], ["O", "2a", 0.0282, 0.3092, 0.334], ["O", "2a", 0.0668, 0.1341, 0.8275], ["O", "2a", 0.1872, 0.4048, 0.1267], ["O", "2a", 0.2233, 0.5982, 0.6616], ["O", "2a", 0.2422, 0.6715, 0.2896], ["O", "2a", 0.3301, 0.5034, 0.9002], ["O", "2a", 0.4189, 0.8626, 0.6876], ["O", "2a", 0.4224, 0.0715, 0.3083], ["O", "2a", 0.4727, 0.2658, 0.0587]], "relaxed_in": "r²SCAN", "starting_structure": "a calculated one from the Materials Project"}, "values": {"mean_charges_e": {"Cs": 0.92, "V": 2.24, "Se": 2.11, "O": -1.05}, "charges_of_unlike_sites_e": {"O1": -1.14, "O2": -1.15, "O3": -0.91, "O4": -1.12, "O5": -1.12, "O6": -0.95, "O7": -1.15, "O8": -0.96, "O9": -0.91, "O10": -1.12}, "mean_basin_volumes_Å3": {"Cs": 37.0, "V": 7.4, "Se": 15.7, "O": 17.1}}, "ground_state": {"method": "r²SCAN", "program": "our DFT code", "energy_above_hull_meV_per_atom": 0, "magnetic_order": "none"}, "run_times": {"this_property": ["Our DFT code, r²SCAN single point with Bader charges (32 atoms, 72 k-points): 37 s on 16 vCPUs (AMD EPYC)."]}}